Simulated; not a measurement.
{"formula": "CuCr2O5", "space_group": "C2/c", "property": "magnetic ground state among collinear orders", "method": {"name": "r²SCAN+U (U = 1 eV on Cr)", "program": "dft", "known_error": "On oxides and halides with a U in our tests, it told rightly whether a magnet has a net moment or is an antiferromagnet in 158 of 184, missed measured ordered moments by 0.3 μB on average, and gave an order to 10 of 11 that really have none. Its competing phases and elements may have used any of our builds. Put on one zero, their energies agreed within 0.13 meV per atom in nine of ten, but about one magnetic run in fifty ended in another state."}, "notes": ["The moments are spins alone, and a site's is that within a sphere whose radius is about 0.4 of its atom's shortest bond.", "A label such as O1 counts that element's sites, in the structure's order.", "The polarisation is averaged over about 0.1 eV.", "r²SCAN binds monovalent Cu in oxides too weakly against divalent Cu and the metal, by about 0.1 eV for each Cu atom in our test against measurement. So it makes Cu₂O unstable against CuO and Cu, though the real one is stable."], "caution": "Some of these results are doubtful; see the notes after them.", "values": {"magnetic_order": "ferrimagnetic", "kind_of_order_is_decided_in_this_method": true, "net_moment_μB_per_formula_unit": 3.0, "magnetisation_T": 0.44, "site_moments_μB": {"Cu": -0.58, "Cr": 1.81, "O1": -0.35, "O2": -0.14, "O3": -0.14}, "spin_polarisation_at_fermi_level_percent": 100, "whole_band_gap_of_the_insulating_spin_eV": 2.78, "list_of_orders": [{"order": "parallel spins on Cr with Cu opposed", "energy_meV_per_magnetic_atom": 0}, {"order": "spins opposed in half of the Cr–Cu pairs at 2.95 Å, half of the Cr–Cr pairs at 2.97 Å, half of the Cr–Cu pairs at 3.43 Å and none of the Cr–Cr pairs at 3.46 Å", "energy_meV_per_magnetic_atom": 50}, {"order": "spins opposed in none of the Cr–Cu pairs at 2.95 Å, all of the Cr–Cr pairs at 2.97 Å, all of the Cr–Cu pairs at 3.43 Å and none of the Cr–Cr pairs at 3.46 Å", "energy_meV_per_magnetic_atom": 57}, {"order": "spins opposed in all of the Cr–Cu pairs at 2.95 Å, none of the Cr–Cr pairs at 2.97 Å, all of the Cr–Cu pairs at 3.43 Å and all of the Cr–Cr pairs at 3.46 Å", "energy_meV_per_magnetic_atom": 148}]}, "structure": {"cell": {"a": 10.246, "b": 4.884, "c": 6.991, "beta": 115.08}, "sites": [["Cu", "4a", 0, 0, 0], ["Cr", "8f", 0.1861, 0.4992, 0.3743], ["O", "4e", 0, 0.3896, 0.25], ["O", "8f", 0.1348, 0.159, 0.9409], ["O", "8f", 0.1957, 0.3084, 0.6307]], "relaxed_in": "r²SCAN+U (U = 1 eV on Cr)", "starting_structure": "a calculated one from the Open Quantum Materials Database"}, "ground_state": {"method": "r²SCAN+U", "program": "dft", "energy_above_hull_meV_per_atom": 123}, "notes_on_the_results": {"notes": ["By their coarse meshes of k-points, the list's energies can be several meV off.", "Spins are opposed in all of the Cr–Cu pairs at 2.95 Å and in none of the Cr–Cr pairs at 2.97 Å. The pairs that O bridges at over 140° are Cr–O–Cu at 3.44 Å (141°), all opposed; and Cr–O–Cr at 3.46 Å (146°), all parallel.", "This is the lowest state found from 20 collinear starts. The list's distances and energies, per Cu or Cr atom, are from rougher runs with fewer k-points, on the structure relaxed from parallel spins. With the two compared states relaxed and with the full k-points, the best other state of short period whose large spins aren't parallel (spins opposed in none of the Cr–Cu pairs at 2.95 Å, all of Cr–Cr at 2.97 Å, all of Cr–Cu at 3.43 Å and none of Cr–Cr at 3.46 Å) lies 52 meV per Cu or Cr atom higher. An order that turns over less often, as with two layers up and two down, or unevenly, as with one spin in four, lies closer to parallel spins, at +46 meV per Cu or Cr atom with the full k-points, but isn't counted as the best other state. The list leaves out further states, from +61 up.", "The electrons with a U may settle in several states, and this is the lowest that a search found in this cell.", "It is a half-metal, with its gap in the minority spin.", "The crystal comes out as a metal with its U, which suits insulators: a U favours moments, and an order of charges or orbitals that would open a gap can be missed."]}}